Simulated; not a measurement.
{"formula": "Fe3IrPt2", "space_group": "P4/mmm", "property": "orbital make-up of the electronic states", "method": {"name": "r²SCAN, with Löwdin's projections of the states", "program": "our DFT code", "known_error": "In our tests on 61 crystals, our DFT code and VASP agreed within 0.05 eV on a centre and 1 point on a share nine times in ten, but another choice of orbitals often changes a share by 10 to 60% of itself, and typically moves a centre by 0.1 eV, or by 0.3 for an early metal's d and 0.7 for a metal's p."}, "notes": ["Our DFT code projects the states on free atoms' orbitals, made orthogonal by Löwdin's method, and our own script averages over energy, so counts and shares are approximate.", "A shell's centre is the mean energy of the middle 80% of its filled states, over all its element's atoms, and its marks are the means around their 10% and 90% points. Its count includes its share of the bonds, so a formally empty shell has one too.", "Energies are from the Fermi level, and states are counted down to −12 eV. A shell may have gaps between its marks, so its centre is a mean and needn't be a level. Weight in a distant band can pull a mark far out, and the centre too.", "Densities of states are of both spins, and are converged to about 5%, except beside narrow peaks and in dips. Those at the Fermi level are averaged over about 0.1 eV, so beside a steep edge they take in its tail.", "The rest of the states lies in shells that aren't named, such as most elements' outer s, or in no orbital, as between the atoms. Most metals' empty p shells aren't projected on, so their neighbours' counts and shares take in part of that weight.", "These states are calculated without spin–orbit coupling, which would split Ir 5d and Pt 5d.", "The remaining notes are on the crystal's structure and ground state.", "r²SCAN puts the magnetic metals Cr, Fe and Co too low in energy beside many of their compounds, so one that has been made can seem unstable, most of all where that element is among its competing phases.", "r²SCAN can give a metal moments that are too large, or that the real one lacks, and can choose the wrong order."], "structure": {"cell": {"a": 2.777, "c": 10.668}, "sites": [["Fe", "1a", 0, 0, 0], ["Fe", "2g", 0, 0, 0.3405], ["Ir", "1d", 0.5, 0.5, 0.5], ["Pt", "2h", 0.5, 0.5, 0.1676]], "relaxed_in": "r²SCAN", "starting_structure": "a calculated one from the Alexandria database"}, "values": {"filled_shells": {"Fe 3d": {"electrons_per_atom": 6.5, "centre_eV": -3.79, "lower_mark_eV": -5.9, "upper_mark_eV": -1.2}, "Ir 5d": {"electrons_per_atom": 8.1, "centre_eV": -3.51, "lower_mark_eV": -6.0, "upper_mark_eV": -1.1}, "Pt 5d": {"electrons_per_atom": 9.0, "centre_eV": -4.08, "lower_mark_eV": -6.3, "upper_mark_eV": -1.8}}, "states_at_the_fermi_level_per_eV_per_atom": 0.52, "mean_states_per_eV_per_atom_in_ranges_from_the_fermi_level": {"−1.5 to 0 eV": 0.68, "−0.3 to 0 eV": 0.56, "0 to 0.3 eV": 0.45, "0 to 1.5 eV": 1.25}, "shares_at_the_fermi_level_percent": {"Fe 3d": 56, "Pt 5d": 16, "Ir 5d": 14, "the rest": 15}, "states_at_the_fermi_level_per_eV_per_atom_of_its_element": {"Fe 3d": 0.58, "Ir 5d": 0.43, "Pt 5d": 0.25}}, "ground_state": {"method": "r²SCAN", "program": "our DFT code", "energy_above_hull_meV_per_atom": 1, "magnetic_order": "antiferromagnetic"}, "notes_on_the_results": {"notes": ["Within 1.5 eV of the Fermi level the density of states, per eV and atom and averaged over about 0.1 eV, is highest (2.09) at +1.05 eV. It stays above half of that from +0.53 to +1.48 eV. Within 1.5 eV of the Fermi level it is lowest (0.29) at −0.55 eV."]}, "run_times": {"this_property": ["Our DFT code, r²SCAN single point with density of states (12 atoms, 9×9×9 k-mesh, 17×17×17 k-mesh for the density of states, spin-polarised): 1.7 min on 16 vCPUs (AMD EPYC)."]}}